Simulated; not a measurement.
{"formula": "La2Au4SnBi", "space_group": "P-3m1", "property": "surface energy and work function", "of": {"face": "(1 0 -1 1)", "termination": "half a plane of Bi, with La at 0.32 Å beneath it as cut"}, "method": {"name": "r²SCAN on a slab", "program": "dft"}, "notes": ["The cut leaves half of one plane on each side, and a face that ends in a whole plane can have very different values.", "The slab is bare and stoichiometric. A learned potential (PET-OMat) chose its cut and starting positions, from which r²SCAN relaxed it.", "The values leave out spin–orbit coupling."], "caution": "Some of these results are doubtful; see the notes after them.", "values": {"surface_energy_J_per_m2": null, "work_function_eV": null}, "structure": {"cell": {"a": 4.846, "c": 9.748}, "sites": [["La", "2d", "1/3", "2/3", 0.2497], ["Au", "2d", "1/3", "2/3", 0.614], ["Au", "2d", "1/3", "2/3", 0.9085], ["Sn", "1a", 0, 0, 0], ["Bi", "1b", 0, 0, 0.5]], "relaxed_in": "r²SCAN", "starting_structure": "a calculated one from the Open Quantum Materials Database", "slab": {"atoms": 48, "thickness_A": 11.6, "surface_cell": {"a": 4.85, "b": 21.23, "gamma": 90.0}}}, "ground_state": {"method": "r²SCAN", "program": "dft", "energy_above_hull_meV_per_atom": 14, "magnetic_order": "none"}, "notes_on_the_results": {"notes": ["More than 3.5 Å below the face, neighbouring atoms move 0.5 Å against each other as the slab relaxes, so it may no longer be a piece of this crystal. So its figures are unreliable, and none is given as a value.", "The cut breaks 11.7 La–Au (3.10 to 3.33 Å), 7.8 La–Sn (3.71 Å), 5.8 Au–Bi (3.01 Å), 5.8 La–Bi (3.71 Å) and 3.9 Au–Sn (2.94 Å) bonds per nm², besides 5.8 Au–Au (3.32 to 3.57 Å) contacts, for the two new faces together."], "on_the_method": {"known_error": "None applies, since it gives no value."}}, "run_times": {"this_property": ["The learned potential PET-OMat, first guess at the structure, which DFT may not use (8 atoms): 11 s on 4 vCPUs (Intel Xeon).", "The learned potential PET-OMat, screening and relaxations of candidate slabs, 4 runs (at most 112 atoms): from 37 s (1 face) to 5.2 min (12 faces) on 16 vCPUs, summing to 7.7 min.", "r²SCAN relaxation in a fixed cell, 6 runs (cell with vacuum): from 24 s (16 atoms, 64 k-points, 5 steps) to 3.2 min (24 atoms, 32 k-points, 12 steps) on 16 vCPUs, summing to 11 min.", "r²SCAN single point, 12 runs: from 10 s (16 atoms, 144 k-points, cell with vacuum) to 12 min (48 atoms, 36 k-points, cell with vacuum) on 16 vCPUs, summing to 22 min.", "Together these used 11 vCPU-hours.", "These runs were for 6 cuts of its faces together."]}}